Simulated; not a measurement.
{"series": "A free film of a compound in the phase monoclinic (P2₁/c) with (111) faces, 5 layers of cations thick, at its crystal's own lattice, with 3 × (H2O taken up) on each face of the cell", "what_changes": "the compound", "about": "These values are gathered from the members' own records, and the series may have further members that aren't given here. A pair of members is compared in the methods that have both. The methods disagree on it if two put it in opposite orders, each by more than any stated margin, and it's otherwise too close to tell if one is within that margin. Signs are counted likewise. A percentage is null where the mean size is within the margin. Agreement between methods doesn't show that they're right.", "quantities": [{"quantity": "the mean surface energy of its two faces, against free H2O at 0 K, in J/m²", "methods_and_checks": ["Single points, in VASP unless another code is named, on r²SCAN+rVV10 structures that the learned potential PET-MAD searched, at 0 K with static nuclei. One-shot HSE06 is HSE06's energy and levels on r²SCAN+rVV10's orbitals, without self-consistency. r²SCAN+rVV10's adsorption energies of water, with no vibrations, against 10 heats measured on oxides' powders: 39% off on average (our mark is 25%), and 10 are too large in size; the changes between them are 59% off (mark 50%), and 26 of 33 go the right way. This missed our marks. r²SCAN+rVV10's adsorption energies of water and ammonia, with no vibrations, against 6 from thermal desorption off single faces of TiO2 and MgO: 24% off on average (our mark is 25%), and 5 are too large in size; the changes between them are 40% off (mark 50%), and 6 of 6 go the right way. This met our marks. r²SCAN+rVV10's surface energies with water, against 7 measured on powders: 62% off on average (our mark is 25%), and 0 are too large in size; the changes between them are 92% off (mark 50%), and 13 of 17 go the right way. This missed our marks. A search with twice the effort, from another seed, found a lower form, by over 0.02 J/m², in 3 of 34 films with an ending or moved ions that keep their phase. The largest gain was 0.09 J/m², or 8% of their mean surface energy. The records give the forms so found, but a film with no such start may have missed as much."], "members": [{"member": "HfO2", "r²SCAN+rVV10": 0.127, "r²SCAN": 0.038, "PBEsol": -0.028, "LDA": -0.211, "one-shot HSE06": 0.095}, {"member": "ZrO2", "r²SCAN+rVV10": 0.112, "r²SCAN": 0.032, "PBEsol": -0.02, "LDA": -0.195, "one-shot HSE06": 0.092}, {"member": "Hf0.5Zr0.5O2", "r²SCAN+rVV10": 0.119, "r²SCAN": 0.035, "PBEsol": -0.025, "LDA": -0.205, "one-shot HSE06": 0.093}], "agreement": {"margin": 0.02, "all methods": {"on_each_member's_sign": {"agree": 0, "disagree": 3}, "on_each_pair's_order": {"agree": 0, "disagree": 0, "too_close_to_tell": 3}}, "r²SCAN against r²SCAN+rVV10": {"on_each_member's_sign": {"agree": 3, "disagree": 0}, "on_each_pair's_order": {"agree": 0, "disagree": 0, "too_close_to_tell": 3}, "mean_difference": -0.0843, "mean_absolute_difference_as_percent_of_the_mean_size": 70.7, "mean_absolute_difference_in_changes_between_members_as_percent_of_their_mean_size": null}, "PBEsol against r²SCAN+rVV10": {"on_each_member's_sign": {"agree": 0, "disagree": 2, "too_close_to_tell": 1}, "on_each_pair's_order": {"agree": 0, "disagree": 0, "too_close_to_tell": 3}, "mean_difference": -0.144, "mean_absolute_difference_as_percent_of_the_mean_size": 120.4, "mean_absolute_difference_in_changes_between_members_as_percent_of_their_mean_size": null}, "LDA against r²SCAN+rVV10": {"on_each_member's_sign": {"agree": 0, "disagree": 3}, "on_each_pair's_order": {"agree": 0, "disagree": 0, "too_close_to_tell": 3}, "mean_difference": -0.323, "mean_absolute_difference_as_percent_of_the_mean_size": 270.7, "mean_absolute_difference_in_changes_between_members_as_percent_of_their_mean_size": null}, "one-shot HSE06 against r²SCAN+rVV10": {"on_each_member's_sign": {"agree": 3, "disagree": 0}, "on_each_pair's_order": {"agree": 0, "disagree": 0, "too_close_to_tell": 3}, "mean_difference": -0.026, "mean_absolute_difference_as_percent_of_the_mean_size": 21.8, "mean_absolute_difference_in_changes_between_members_as_percent_of_their_mean_size": null}}}, {"quantity": "the film's energy over the compound's usual crystal, against free H2O at 0 K, in meV per cation", "methods_and_checks": ["Single points, in VASP unless another code is named, on r²SCAN+rVV10 structures that the learned potential PET-MAD searched, at 0 K with static nuclei. One-shot HSE06 is HSE06's energy and levels on r²SCAN+rVV10's orbitals, without self-consistency. r²SCAN+rVV10's adsorption energies of water, with no vibrations, against 10 heats measured on oxides' powders: 39% off on average (our mark is 25%), and 10 are too large in size; the changes between them are 59% off (mark 50%), and 26 of 33 go the right way. This missed our marks. r²SCAN+rVV10's adsorption energies of water and ammonia, with no vibrations, against 6 from thermal desorption off single faces of TiO2 and MgO: 24% off on average (our mark is 25%), and 5 are too large in size; the changes between them are 40% off (mark 50%), and 6 of 6 go the right way. This met our marks. r²SCAN+rVV10's surface energies with water, against 7 measured on powders: 62% off on average (our mark is 25%), and 0 are too large in size; the changes between them are 92% off (mark 50%), and 13 of 17 go the right way. This missed our marks. A search with twice the effort, from another seed, found a lower form, by over 0.02 J/m², in 3 of 34 films with an ending or moved ions that keep their phase. The largest gain was 0.09 J/m², or 8% of their mean surface energy. The records give the forms so found, but a film with no such start may have missed as much."], "members": [{"member": "HfO2", "r²SCAN+rVV10": 38.4, "r²SCAN": 11.6, "PBEsol": -8.4, "LDA": -63.9, "one-shot HSE06": 28.8}, {"member": "ZrO2", "r²SCAN+rVV10": 34.6, "r²SCAN": 10.0, "PBEsol": -6.3, "LDA": -60.3, "one-shot HSE06": 28.3}, {"member": "Hf0.5Zr0.5O2", "r²SCAN+rVV10": 36.2, "r²SCAN": 10.7, "PBEsol": -7.5, "LDA": -62.8, "one-shot HSE06": 28.5}], "agreement": {"margin": 3.0, "all methods": {"on_each_member's_sign": {"agree": 0, "disagree": 3}, "on_each_pair's_order": {"agree": 0, "disagree": 1, "too_close_to_tell": 2}}, "r²SCAN against r²SCAN+rVV10": {"on_each_member's_sign": {"agree": 3, "disagree": 0}, "on_each_pair's_order": {"agree": 0, "disagree": 0, "too_close_to_tell": 3}, "mean_difference": -25.6, "mean_absolute_difference_as_percent_of_the_mean_size": 70.4, "mean_absolute_difference_in_changes_between_members_as_percent_of_their_mean_size": null}, "PBEsol against r²SCAN+rVV10": {"on_each_member's_sign": {"agree": 0, "disagree": 3}, "on_each_pair's_order": {"agree": 0, "disagree": 0, "too_close_to_tell": 3}, "mean_difference": -43.8, "mean_absolute_difference_as_percent_of_the_mean_size": 120.3, "mean_absolute_difference_in_changes_between_members_as_percent_of_their_mean_size": null}, "LDA against r²SCAN+rVV10": {"on_each_member's_sign": {"agree": 0, "disagree": 3}, "on_each_pair's_order": {"agree": 0, "disagree": 1, "too_close_to_tell": 2}, "mean_difference": -98.7, "mean_absolute_difference_as_percent_of_the_mean_size": 271.2, "mean_absolute_difference_in_changes_between_members_as_percent_of_their_mean_size": null}, "one-shot HSE06 against r²SCAN+rVV10": {"on_each_member's_sign": {"agree": 3, "disagree": 0}, "on_each_pair's_order": {"agree": 0, "disagree": 0, "too_close_to_tell": 3}, "mean_difference": -7.87, "mean_absolute_difference_as_percent_of_the_mean_size": 21.6, "mean_absolute_difference_in_changes_between_members_as_percent_of_their_mean_size": null}}}, {"quantity": "the film's gap, in eV", "methods_and_checks": ["Single points, in VASP unless another code is named, on r²SCAN+rVV10 structures that the learned potential PET-MAD searched, at 0 K with static nuclei. One-shot HSE06 is HSE06's energy and levels on r²SCAN+rVV10's orbitals, without self-consistency. The crystals' ionisation energies in HSE06, one-shot or self-consistent, against 9 from photoemission on oxides and GaN: 7% off on average (our mark is 10%), and 3 are too large in size; the changes between them are 71% off (mark 50%), and 24 of 27 go the right way. This missed our marks. A search with twice the effort, from another seed, found a lower form, by over 0.02 J/m², in 3 of 34 films with an ending or moved ions that keep their phase. The largest gain was 0.09 J/m², or 8% of their mean surface energy. The records give the forms so found, but a film with no such start may have missed as much. With hydrogen on the faces, the levels depend on which of several nearly tied arrangements is lowest. In 33 of our first 94 watered films with several forms, those within 0.1 eV of each other differed by over 0.5 eV in the vacuum's step, and by up to 1.9 eV, or 30% of an ionisation energy. One-shot gaps are wider than self-consistent ones by 10% in TiO2, 32% in CeO2, and within 5% of them in our other compounds that had both."], "members": [{"member": "HfO2", "r²SCAN+rVV10": 4.72, "one-shot HSE06": 5.92}, {"member": "ZrO2", "r²SCAN+rVV10": 4.32, "one-shot HSE06": 5.49}, {"member": "Hf0.5Zr0.5O2", "r²SCAN+rVV10": 4.42, "one-shot HSE06": 5.6}], "agreement": {"margin": 0.05, "one-shot HSE06 against r²SCAN+rVV10": {"on_each_member's_sign": {"agree": 3, "disagree": 0}, "on_each_pair's_order": {"agree": 3, "disagree": 0}, "mean_difference": 1.18, "mean_absolute_difference_as_percent_of_the_mean_size": 26.4, "mean_absolute_difference_in_changes_between_members_as_percent_of_their_mean_size": 7.5}}}, {"quantity": "the crystal's ionisation energy through the film's faces, as their mean, in eV", "methods_and_checks": ["Single points, in VASP unless another code is named, on r²SCAN+rVV10 structures that the learned potential PET-MAD searched, at 0 K with static nuclei. One-shot HSE06 is HSE06's energy and levels on r²SCAN+rVV10's orbitals, without self-consistency. The crystals' ionisation energies in HSE06, one-shot or self-consistent, against 9 from photoemission on oxides and GaN: 7% off on average (our mark is 10%), and 3 are too large in size; the changes between them are 71% off (mark 50%), and 24 of 27 go the right way. This missed our marks. A search with twice the effort, from another seed, found a lower form, by over 0.02 J/m², in 3 of 34 films with an ending or moved ions that keep their phase. The largest gain was 0.09 J/m², or 8% of their mean surface energy. The records give the forms so found, but a film with no such start may have missed as much. With hydrogen on the faces, the levels depend on which of several nearly tied arrangements is lowest. In 33 of our first 94 watered films with several forms, those within 0.1 eV of each other differed by over 0.5 eV in the vacuum's step, and by up to 1.9 eV, or 30% of an ionisation energy. One-shot gaps are wider than self-consistent ones by 10% in TiO2, 32% in CeO2, and within 5% of them in our other compounds that had both."], "members": [{"member": "HfO2", "r²SCAN+rVV10": 6.67, "one-shot HSE06": 7.41}, {"member": "ZrO2", "r²SCAN+rVV10": 6.74, "one-shot HSE06": 7.47}, {"member": "Hf0.5Zr0.5O2", "r²SCAN+rVV10": 6.71, "one-shot HSE06": 7.44}], "agreement": {"margin": 0.05, "one-shot HSE06 against r²SCAN+rVV10": {"on_each_member's_sign": {"agree": 3, "disagree": 0}, "on_each_pair's_order": {"agree": 1, "disagree": 0, "too_close_to_tell": 2}, "mean_difference": 0.733, "mean_absolute_difference_as_percent_of_the_mean_size": 10.9, "mean_absolute_difference_in_changes_between_members_as_percent_of_their_mean_size": null}}}, {"quantity": "the energy of the change from the bare film, against free H2O at 0 K, in eV for each (H2O taken up)", "methods_and_checks": ["Single points, in VASP unless another code is named, on r²SCAN+rVV10 structures that the learned potential PET-MAD searched, at 0 K with static nuclei. One-shot HSE06 is HSE06's energy and levels on r²SCAN+rVV10's orbitals, without self-consistency. r²SCAN+rVV10's adsorption energies of water, with no vibrations, against 10 heats measured on oxides' powders: 39% off on average (our mark is 25%), and 10 are too large in size; the changes between them are 59% off (mark 50%), and 26 of 33 go the right way. This missed our marks. r²SCAN+rVV10's adsorption energies of water and ammonia, with no vibrations, against 6 from thermal desorption off single faces of TiO2 and MgO: 24% off on average (our mark is 25%), and 5 are too large in size; the changes between them are 40% off (mark 50%), and 6 of 6 go the right way. This met our marks. r²SCAN+rVV10's surface energies with water, against 7 measured on powders: 62% off on average (our mark is 25%), and 0 are too large in size; the changes between them are 92% off (mark 50%), and 13 of 17 go the right way. This missed our marks. A search with twice the effort, from another seed, found a lower form, by over 0.02 J/m², in 3 of 34 films with an ending or moved ions that keep their phase. The largest gain was 0.09 J/m², or 8% of their mean surface energy. The records give the forms so found, but a film with no such start may have missed as much."], "members": [{"member": "HfO2", "r²SCAN+rVV10": -1.621, "r²SCAN": -1.465, "PBEsol": -1.445, "LDA": -1.875, "one-shot HSE06": -1.27}, {"member": "ZrO2", "r²SCAN+rVV10": -1.492, "r²SCAN": -1.345, "PBEsol": -1.34, "LDA": -1.763, "one-shot HSE06": -1.183}, {"member": "Hf0.5Zr0.5O2", "r²SCAN+rVV10": -1.554, "r²SCAN": -1.402, "PBEsol": -1.39, "LDA": -1.818, "one-shot HSE06": -1.224}], "agreement": {"margin": 0.03, "all methods": {"on_each_member's_sign": {"agree": 3, "disagree": 0}, "on_each_pair's_order": {"agree": 3, "disagree": 0}}, "r²SCAN against r²SCAN+rVV10": {"on_each_member's_sign": {"agree": 3, "disagree": 0}, "on_each_pair's_order": {"agree": 3, "disagree": 0}, "mean_difference": 0.152, "mean_absolute_difference_as_percent_of_the_mean_size": 9.7, "mean_absolute_difference_in_changes_between_members_as_percent_of_their_mean_size": 7.0}, "PBEsol against r²SCAN+rVV10": {"on_each_member's_sign": {"agree": 3, "disagree": 0}, "on_each_pair's_order": {"agree": 3, "disagree": 0}, "mean_difference": 0.164, "mean_absolute_difference_as_percent_of_the_mean_size": 10.5, "mean_absolute_difference_in_changes_between_members_as_percent_of_their_mean_size": 18.6}, "LDA against r²SCAN+rVV10": {"on_each_member's_sign": {"agree": 3, "disagree": 0}, "on_each_pair's_order": {"agree": 3, "disagree": 0}, "mean_difference": -0.263, "mean_absolute_difference_as_percent_of_the_mean_size": 16.9, "mean_absolute_difference_in_changes_between_members_as_percent_of_their_mean_size": 13.2}, "one-shot HSE06 against r²SCAN+rVV10": {"on_each_member's_sign": {"agree": 3, "disagree": 0}, "on_each_pair's_order": {"agree": 3, "disagree": 0}, "mean_difference": 0.33, "mean_absolute_difference_as_percent_of_the_mean_size": 21.2, "mean_absolute_difference_in_changes_between_members_as_percent_of_their_mean_size": 32.6}}}, {"quantity": "the mean surface stress, in N/m", "methods_and_checks": ["Single points, in VASP unless another code is named, on r²SCAN+rVV10 structures that the learned potential PET-MAD searched, at 0 K with static nuclei. One-shot HSE06 is HSE06's energy and levels on r²SCAN+rVV10's orbitals, without self-consistency. It hasn't been checked against measurements. A search with twice the effort, from another seed, found a lower form, by over 0.02 J/m², in 3 of 34 films with an ending or moved ions that keep their phase. The largest gain was 0.09 J/m², or 8% of their mean surface energy. The records give the forms so found, but a film with no such start may have missed as much."], "members": [{"member": "HfO2", "r²SCAN+rVV10": 0.81}, {"member": "ZrO2", "r²SCAN+rVV10": 0.71}, {"member": "Hf0.5Zr0.5O2", "r²SCAN+rVV10": 0.7}]}]}